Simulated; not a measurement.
{"formula": "BaHf(PO4)2", "space_group": "C2/m", "property": "large polarons", "method": {"name": "r²SCAN, by Fröhlich's model and Feynman's solution of it, from the band masses, the Born charges and the vibrations at Γ", "program": "dft", "known_error": "In our tests on six simple semiconductors and halides, the electrons' coupling lay within 20% of the value that follows from measurements in five (listed by Devreese, arXiv:cond-mat/0004497) and was half of it in CuCl (whose measured phonon we took from memory), and holes, edges of d or f bands and compounds of Pb, Bi or Po weren't tested."}, "notes": ["Spin–orbit coupling is left out. Where the edge is made of the p, d or f levels of Hf, it can change a mass severalfold, and the other values change with the mass.", "Masses are in electron masses, at the polar phonons' energy from each band edge, and α is the Fröhlich coupling. The model leaves out short-range forces, which can trap a carrier whatever its α.", "Here k is in the reciprocal vectors of the cell that is given.", "The remaining notes are on the crystal's structure and ground state.", "The gap in r²SCAN is typically 20 to 30% too narrow, by our tests."], "structure": {"cell": {"a": 8.556, "b": 5.311, "c": 7.891, "beta": 93.41}, "sites": [["Ba", "2a", 0, 0, 0], ["Hf", "2c", 0, 0, 0.5], ["P", "4i", 0.3632, 0, 0.7193], ["O", "4i", 0.2277, 0, 0.5836], ["O", "4i", 0.3131, 0, 0.8996], ["O", "8j", 0.0356, 0.2636, 0.3112]], "relaxed_in": "r²SCAN", "starting_structure": "a calculated one from the Materials Project"}, "values": {"electron_frohlich_coupling": 5.92, "electron_polaron_binding_meV": null, "electron_polaron_mass_m_e": null, "hole_frohlich_coupling": null, "hole_polaron_binding_meV": null, "hole_polaron_mass_m_e": null, "mean_longitudinal_polar_phonon_meV": 45}, "ground_state": {"method": "r²SCAN", "program": "dft", "energy_above_hull_meV_per_atom": 0, "magnetic_order": "none"}, "notes_on_the_results": {"notes": ["ε∞ is 2.83 and ε₀ is 12.3, and 1/ε∞ − 1/ε₀, as a mean over directions, is 0.269. The longitudinal polar modes that screen most lie between 8 and 145 meV. One mean stands for them only roughly.", "Electrons, at Γ: the conductivity mass is 1.2, and α uses ⟨√m⟩² = 1.3. Summed over the polar modes, α is 5.92, and with a mean phonon of 46 meV the length √(ħ/2mω) is 7.9 Å. The polaron is bound by 303 meV, and its mass is 13. With the band's anisotropy, the coupling is taken to add to the polaron's mass as α = 6.68 would in a round band. By direction and band, the masses run from about 0.78 to 3.4 or more, so one mass stands for them only roughly. The polaron's binding and mass count as no value, since so strongly coupled a carrier may well trap itself and hop, which a large polaron's model doesn't describe. Another valley, 0.09 eV further from the gap, is left out.", "Holes, at the zone-boundary point k = (0, 0, 0.5): the conductivity mass is 2.8, and α uses ⟨√m⟩² = 3.8. Summed over the polar modes, α is 9.86, and with a mean phonon of 46 meV the length √(ħ/2mω) is 4.6 Å. The polaron is bound by 612 meV, and its mass is 1400. With the band's anisotropy, the coupling is taken to add to the polaron's mass as α = 13.49 would in a round band. By direction and band, the masses run from about 1.5 to 37 or more, so one mass stands for them only roughly. The polaron's binding and mass are unsure, since so strongly coupled a carrier may well trap itself and hop, which a large polaron's model doesn't describe. None of these numbers for the holes counts as a value, since in r²SCAN another valley, or a flat stretch of the band, lies within 0.05 eV of their edge, and the model leaves that out."]}, "run_times": {"this_property": ["r²SCAN DFPT Γ-point phonons, permittivity and Born charges with their ground state (12 atoms, 48 k-points): 4.1 min on 16 vCPUs (AMD EPYC).", "r²SCAN single point with band energies, 2 runs (12 atoms, 48 k-points, bands at 105 k-points): 4 to 10 s each on 16 vCPUs.", "r²SCAN single point with band energies, 2 runs (12 atoms, 48 k-points, bands at 5 k-points): 12 s each on 4 vCPUs (AMD EPYC).", "Together these used 71 vCPU-minutes."]}}